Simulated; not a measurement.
{"formula": "RuSi", "space_group": "P2_13", "property": "point defect", "of": {"defect": "Ge on Si's site"}, "method": {"name": "HSE06 supercell at one k-point, with the atoms relaxed from where r²SCAN left them after a search in PBEsol, and corrected for its size, with r²SCAN's changes of energy in a larger supercell of 160 atoms", "program": "VASP 6.6.1, with our DFT code for the band gap and the permittivities, and pydefect 0.10.1 for the correction", "known_error": "This sort of defect wasn't checked systematically, but donors' levels deeper than 0.1 eV were 0.3 eV from measured ones on average, and anion vacancies' 0.5 eV; those tests had no larger supercell and no relaxation in the hybrid."}, "notes": ["Charges from +2 to −2 were calculated, in a supercell of 72 atoms whose images lie 10.5 Å apart. There, at one mean-value k-point, away from Γ, VASP relaxed 17 defect structures with PBEsol, and then, with r²SCAN, the best at each charge that the defect held. A relaxation stops, often at its first step in the second functional, once it is predicted to gain under 4 meV more in the first or 8 meV in the second, and that gain is counted. One that runs out of steps may have up to 50 meV left. The size correction (after Kumagai and Oba) uses a static permittivity of 46, from our DFT code's perturbation theory with r²SCAN. That functional gives this crystal a direct gap of only 0.40 eV, so the permittivity is a rough one, from a coarse k-mesh that avoids the points of high symmetry.", "An electron that might trap itself beside it wasn't sought. Only the nearest neighbours are listed, so longer bonds may be left out.", "The remaining notes are on the crystal's structure and ground state.", "In an intermetallic compound, boride, carbide or silicide of a transition metal, the gap in r²SCAN can be too wide as well as too narrow."], "values": {"host_band_gap_eV": 0.76, "stable_charges": [0], "transition_levels": []}, "structure": {"cell": {"a": 4.705}, "sites": [["Ru", "4a", 0.1207, 0.1207, 0.1207], ["Si", "4a", 0.4125, 0.4125, 0.4125]], "relaxed_in": "r²SCAN", "starting_structure": "a calculated one from the Materials Project"}, "ground_state": {"method": "r²SCAN", "program": "our DFT code", "energy_above_hull_meV_per_atom": 0, "magnetic_order": "none"}, "notes_on_the_results": {"notes": ["VASP then relaxed the perfect cell and one of the defect's structures in HSE06, on the same lattice. The perfect cell's atoms moved by up to 0.02 Å, which gained 0.06 eV, and the defect's structures were given the same moves beforehand. The valence-band top is the perfect cell's highest level, moved by r²SCAN's step from its k-point to the true top. The gap of 0.76 eV is HSE06's by our DFT code on r²SCAN's structure, plus the 0.01 eV by which relaxing widened it at the cell's k-point.", "With r²SCAN, VASP also relaxed the states that are stable or nearly so in a larger supercell, of 160 atoms whose images lie 14.1 Å apart, and corrected them likewise. That changed their energies by 0.00 eV at 0. HSE06 wasn't run in that cell, and its energies at those charges are given the same changes.", "The defect is neutral at every Fermi level, with no level found in the gap. No positive state was found to be stable in the gap. No negative state was found to be stable in the gap.", "Counting from the valence-band top, the study from r²SCAN's energies, in HSE06's gap of 0.75 eV on r²SCAN's structure, has no level in the gap.", "At a charge of 0, it has 7 Ru at 2.41 to 2.72 Å and 5 Si at 2.94 Å, where Si had 7 Ru at 2.37 to 2.71 Å and 5 Si at 2.93 Å.", "The defect's own relaxation in HSE06 gained 0.00 eV at 0."]}, "run_times": {"this_property": ["Our DFT code, r²SCAN single point (8 atoms, 5×5×5 k-mesh): 2 s on 4 vCPUs (AMD EPYC).", "Our DFT code, HSE06 single point with band energies, 3 runs (8 atoms, 128 k-points): from 31 s (bands at 3 k-points) to 77 s (bands at 10 k-points) on 16 vCPUs (AMD EPYC), summing to 3.0 min.", "Our DFT code, r²SCAN single point with band energies (8 atoms, 250 k-points, bands at 4 k-points): 3 s on 4 vCPUs (AMD EPYC).", "Our DFT code, r²SCAN DFPT permittivity and Born charges with their ground state (8 atoms, 5×5×5 k-mesh): 69 s on 4 vCPUs (AMD EPYC).", "Our DFT code, r²SCAN DFPT Γ-point phonons with their ground state (8 atoms, 5×5×5 k-mesh): 4.8 min on 4 vCPUs (AMD EPYC).", "pydefect, finite-size charge corrections, 16 runs: 2 s each on 4 vCPUs (AMD EPYC), summing to 32 s.", "Its runs, timed or not, include those on the perfect crystal, and the semilocal search for the defect's structures."]}}